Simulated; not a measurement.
{"formula": "DyHoCF2", "space_group": "P3m1", "property": "relaxed structure and formation energy", "method": {"name": "r²SCAN", "program": "our DFT code", "known_error": "On compounds of trivalent lanthanides with 4f in the core in our tests, it missed measured volumes by 1.5% and five formation enthalpies by 0.1 eV per atom on average. Its competing phases and elements may have used any of our builds. Put on one zero, their energies agreed within 0.13 meV per atom in nine of ten, but about one magnetic run in fifty ended in another state."}, "notes": ["A learned potential took the relaxation's first steps, and DFT finished it. No distortion of lower symmetry was looked for, except any that an order of spins or orbitals brings, so the crystal may be unstable against one.", "The hull is built from a list of measured and predicted phases of these elements, in the same method. Most of those were relaxed by a learned potential and then loosely by DFT, which in a few left the potential's cell as it was.", "A label such as F1 counts that element's sites, in the structure's order.", "Our list of phases has no other structure of this formula, so none was compared.", "Dy and Ho are calculated as trivalent, with their 4f electrons held in the core, so those moments and levels are left out. Their PAW files are pslibrary's, regenerated with an added f projector that was set by agreement with VASP.", "Holding 4f in the core leaves false steps in formation energy from one lanthanide to the next. The energy above the hull mostly cancels these steps. A frozen 4f shell overstates the lanthanides' contraction. In our r²SCAN tests against measured cells, insulators' volumes were typically 2% too large with Pr or Nd and 1 to 2% too small with Dy to Tm, against 0.5% too large with Y, La or Lu.", "The gap in r²SCAN is typically 20 to 30% too narrow, by our tests."], "structure": {"cell": {"a": 3.645, "c": 6.269}, "sites": [["Dy", "1a", 0, 0, 0], ["Ho", "1b", "1/3", "2/3", 0.4295], ["C", "1c", "2/3", "1/3", 0.2151], ["F", "1a", 0, 0, 0.5995], ["F", "1b", "1/3", "2/3", 0.8241]], "relaxed_in": "r²SCAN", "before_relaxation": {"source": "a calculated one from the Open Quantum Materials Database", "space_group": "P3m1", "cell": {"a": 3.615, "c": 6.319}, "sites": [["Dy", "1a", 0, 0, 0], ["Ho", "1b", "1/3", "2/3", 0.4243], ["C", "1c", "2/3", "1/3", 0.2131], ["F", "1a", 0, 0, 0.5956], ["F", "1b", "1/3", "2/3", 0.8243]]}}, "values": {"formation_energy_eV_per_atom": -2.744, "energy_above_hull_meV_per_atom": 0, "band_gap_eV": 1.4, "gap_is_direct": false, "least_direct_gap_eV": 1.55, "density_g_per_cm3": 8.69, "volume_Å3_per_atom": 14.43, "magnetic_order_without_4f_moments": "none", "dimensions_of_bonding": 3, "is_polar": true, "nearest_neighbours_Å": {"Ho–F": 2.36, "Dy–F": 2.38, "Ho–C": 2.5}, "neighbours": {"Dy": "4 F (3 at 2.38 and 1 at 2.51 Å) and 3 C at 2.50 Å", "Ho": "4 F (3 at 2.36 and 1 at 2.47 Å) and 3 C at 2.50 Å", "C": "3 Ho at 2.50 Å and 3 Dy at 2.50 Å", "F1": "3 Ho at 2.36 Å and 1 Dy at 2.51 Å", "F2": "3 Dy at 2.38 Å and 1 Ho at 2.47 Å"}, "shortest_distances_of_other_pairs_Å": {"Dy–Ho": 3.42, "Dy–Dy": 3.65, "Ho–Ho": 3.65}, "lowest_mixture_of_other_formulas": [{"formula": "Dy2CF2", "space_group": "P-3m1", "share_of_atoms": 0.5, "formation_energy_eV_per_atom": -2.735, "structure_is_by_analogy": true}, {"formula": "Ho2CF2", "space_group": "P-3m1", "share_of_atoms": 0.5, "formation_energy_eV_per_atom": -2.753, "structure_is_from": "the Materials Project"}], "energy_above_that_mixture_meV_per_atom": 0}, "notes_on_the_results": {"notes": ["Through its 3 C and 4 F, Dy shares edges with 6 Dy and 6 Ho, and corners with 3 Ho. Through its 3 C and 4 F, Ho shares edges with 6 Dy and 6 Ho, and corners with 3 Dy.", "The formation energy is relative to hcp Dy (taken without spin, though weak 5d moments would lower that metal by about 20 meV per atom in r²SCAN with 4f frozen), hcp Ho (taken without spin, though weak 5d moments would lower that metal by about 20 meV per atom in r²SCAN with 4f frozen), graphite and F₂ molecules.", "No moments survive from a start with parallel spins.", "The band gap is indirect, from A to M. The least direct gap lies at M."]}, "run_times": {"relaxation_and_ground_state": ["The learned potential PET-OMat, first guess at the structure, which DFT may not use (5 atoms): 11 s on 4 vCPUs (AMD EPYC).", "Our DFT code, r²SCAN single point, 2 runs (5 atoms): 10 s (196 k-points, spin-polarised) and 10 s (600 k-points) on 4 vCPUs (Intel Xeon).", "Our DFT code, r²SCAN relaxation (5 atoms, 196 k-points, 7 steps): 11 s on 4 vCPUs (Intel Xeon).", "Our DFT code, r²SCAN single point with band energies, 3 runs (5 atoms, 196 k-points): from 10 s (bands at 125 k-points) to 11 s (bands at 39 k-points) on 4 vCPUs (Intel Xeon), summing to 31 s.", "Together these used 4.9 vCPU-minutes."]}}